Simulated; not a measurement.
{"material": "La₀.₅Y₀.₅Al₀.₂₅Sc₀.₇₅O₃/LaSc₀.₇₅Y₀.₂₅O₃ on PbSn₀.₅Ti₀.₅O₃(001)", "family": "junctions of perovskite oxides", "design": {"substrate": "PbSn0.5Ti0.5O3", "face": "001", "first": "La0.5Y0.5Al0.25Sc0.75O3", "second": "LaSc0.75Y0.25O3"}, "junction": "La₀.₅Y₀.₅Al₀.₂₅Sc₀.₇₅O₃/LaSc₀.₇₅Y₀.₂₅O₃ on PbSn₀.₅Ti₀.₅O₃(001)", "structure": "perovskite", "substrate": "PbSn₀.₅Ti₀.₅O₃", "face": "(001)", "method": {"program": "dft", "version": "0.2.0 for most permittivities and relaxations of superlattices", "settings": "PAW at 520 eV. Each layer is relaxed in r²SCAN as a strained bulk crystal. Its band edges are those of a dielectric-dependent hybrid, which is PBE0 with its share of exact exchange set once to the inverse of the layer's electronic permittivity in r²SCAN. r²SCAN adds the shifts from a finer k-mesh and from spin–orbit coupling. The potentials at the atoms of an r²SCAN superlattice line up the two layers, whose middles are held while the interfaces relax, and the barriers are the mean of its two interfaces'."}, "check_against_measurements": {"summary": "The barrier for holes was compared with five measured junctions (Schafranek et al., 2011; Treske et al., 2015; Baniecki et al., 2017; Kim et al., 2019; Hoffmann et al., 2026), which are too few for a verdict. Two of the five are photoemission values that their authors think 0.3 and 0.4 eV too small, and two more junctions were left out since laboratories disagree. Its mean error was 0.58 eV in a value, more than the measured values' mean size of 0.34 eV, and 0.43 eV in a change between two junctions, which beats predicting no change (0.73 eV) only through one of the five. Two barriers calculated as 1.1 eV were measured as 0.16 and 0.30 eV, and one calculated as −0.54 eV as 0.15 eV. HSE06, which hadn't been chosen beforehand, did better on the same five, with 0.37 eV in a value and 0.16 eV in a change. The barrier for electrons did worse than predicting no change, with a mean error of 1.2 eV on six junctions, whose values were derived from valence offsets and gaps, or from tunnelling fits that their authors call underestimates (Kim et al., 2017 and 2019; Cho et al., 2021). Alloys and the gaps are unchecked.", "properties": {"barrier for holes": {"bar": "missed, with too few cases, an error in a change of 0.43 eV, against a bar of 0.35 and 0.73 for predicting no change, and an error in a value of 0.58 eV, against a bar of 0.17", "least_change_taken_as_resolved": "0.75 eV"}}, "failed": {"barrier for electrons": "an error in a change of 0.83 eV, against a bar of 0.13 and 0.27 for predicting no change"}}, "warnings": "An alloy is one small ordered cell, the interfaces are undoped, and the atoms don't vibrate. Whether a layer could be grown, or would relax its strain, separate or take another structure, is untested. Each bulk layer keeps a centre of inversion, so a ferroelectric is calculated unpolarised. The superlattice's free planes can polarise. In five junctions with a titanate, barring their moves in the plane changed the r²SCAN line-up by up to 0.05 eV. Relaxed in the DFT code's r²SCAN, eleven alloys' lattice constants lay from 0.1% below to 0.8% above the interpolated ones, so an alloy's strains can be out by that much. Two B cations in equal amounts are in rock-salt order, whose gap may be far from a random alloy's. The layers share an AO plane at one interface and a BO₂ plane at the other, and the barriers are the mean of the two. Those planes leave no charge even where the cations' valences differ, so any electron gas is left out.", "definitions": "The barrier for electrons is the second layer's conduction edge less the first's, and that for holes is the first's valence edge less the second's. Of the four methods, the last is the result, and the only one that the check against measurements speaks of. The substrate only sets the lattice in the plane. Strain is positive under tension, against a lattice that in an alloy is interpolated linearly between calculated ones.", "barriers_from_the_first_layer_into_the_second_eV": {"r²SCAN": {"electrons": 0.001, "holes": 0.034}, "HSE06": {"electrons": 0.045, "holes": 0.035}, "dielectric-dependent hybrid": {"electrons": 0.007, "holes": -0.007}, "that hybrid with spin–orbit coupling": {"electrons": 0.009, "holes": -0.007}}, "calculated_alignment": "between straddling and staggered, as one barrier is under 0.1 eV", "layers": [{"material": "La₀.₅Y₀.₅Al₀.₂₅Sc₀.₇₅O₃", "is_an_ordered_model_of_an_alloy": true, "strains_along_the_cell_vectors_in_the_plane_percent": [1.74, 1.74], "principal_strains_in_the_plane_percent": [1.74, 1.74], "strain_along_the_growth_percent": -0.95, "mean_bonds_A": {"Al–O": 1.969, "Sc–O": 2.106}, "mean_B_O_B_angles_degrees": {"in the plane": 148.0, "across the plane": 144.5}, "electronic_permittivity_r2scan": 4.41, "share_of_exact_exchange": 0.227, "orbitals_of_the_edges_r2scan": {"valence": {"O 2p": 0.979, "La 5d": 0.007}, "conduction": {"O 2p": 0.053, "Sc 3d": 0.608, "La 5d": 0.122, "La 4f": 0.193, "Y 4d": 0.021}}, "gap_eV": {"r²SCAN": 4.525, "HSE06": 5.829, "dielectric-dependent hybrid": 6.349, "that hybrid with spin–orbit coupling": 6.349}, "structure_before_relaxing_A": {"symbols": ["O", "O", "O", "O", "O", "O", "O", "O", "O", "O", "O", "O", "Al", "Sc", "Sc", "Sc", "La", "Y", "La", "Y"], "cell": [[5.662, 0.0, 0.0], [0.0, 5.662, 0.0], [0.0, 0.0, 7.789814]], "positions": [[1.27395, 1.55705, -0.194723], [4.10495, 1.27395, 0.194723], [1.55705, 4.38805, -0.194723], [4.38805, 4.10495, 0.194723], [0.283132, 0.0, 1.947454], [2.547868, 2.831, 1.947454], [1.27395, 1.55705, 4.08963], [4.10495, 1.27395, 3.700184], [1.55705, 4.38805, 4.08963], [4.38805, 4.10495, 3.700184], [-0.283132, 0.0, 5.842361], [3.114132, 2.831, 5.842361], [0.0, 0.0, 0.0], [2.831, 2.831, 0.0], [0.0, 0.0, 3.894907], [2.831, 2.831, 3.894907], [2.831, 0.0, 1.947454], [0.0, 2.831, 1.947454], [2.831, 0.0, 5.842361], [0.0, 2.831, 5.842361]]}, "structure_after_relaxing_A": {"symbols": ["O", "O", "O", "O", "O", "O", "O", "O", "O", "O", "O", "O", "Al", "Sc", "Sc", "Sc", "La", "Y", "La", "Y"], "cell": [[5.662, 0.0, 0.0], [0.0, 5.662, 0.0], [0.042489, -0.084495, 7.796467]], "positions": [[1.12697, 1.564184, 7.382996], [4.102939, 1.140043, 0.370132], [1.60155, 4.437462, 7.426335], [4.577519, 4.013321, 0.413471], [0.505878, 0.244845, 1.840876], [2.168356, 2.936621, 1.939123], [1.111761, 1.701207, 4.389983], [3.965711, 1.066529, 3.517717], [1.738779, 4.510976, 4.278749], [4.592728, 3.876298, 3.406484], [5.198612, -0.32934, 5.955591], [3.536133, 2.640884, 5.857344], [0.0, 0.0, 0.0], [2.831, 2.831, 0.0], [0.021245, -0.042248, 3.898233], [2.852245, 2.788752, 3.898233], [2.882805, -0.259758, 1.919275], [-0.044032, 2.507335, 1.866635], [2.821684, 0.175262, 5.877192], [0.086522, 3.070169, 5.929832]]}}, {"material": "LaSc₀.₇₅Y₀.₂₅O₃", "is_an_ordered_model_of_an_alloy": true, "strains_along_the_cell_vectors_in_the_plane_percent": [-2.38, -2.38], "principal_strains_in_the_plane_percent": [-2.38, -2.38], "strain_along_the_growth_percent": 2.49, "mean_bonds_A": {"Sc–O": 2.1, "Y–O": 2.209}, "mean_B_O_B_angles_degrees": {"in the plane": 145.4, "across the plane": 147.9}, "electronic_permittivity_r2scan": 4.55, "share_of_exact_exchange": 0.22, "orbitals_of_the_edges_r2scan": {"valence": {"O 2p": 0.956, "La 5p": 0.01, "La 5d": 0.02, "La 4f": 0.006}, "conduction": {"O 2p": 0.025, "Sc 3d": 0.555, "Y 4d": 0.063, "La 5d": 0.1, "La 4f": 0.256}}, "gap_eV": {"r²SCAN": 4.56, "HSE06": 5.909, "dielectric-dependent hybrid": 6.349, "that hybrid with spin–orbit coupling": 6.35}, "structure_before_relaxing_A": {"symbols": ["O", "O", "O", "O", "O", "O", "O", "O", "O", "O", "O", "O", "Sc", "Sc", "Sc", "Y", "La", "La", "La", "La"], "cell": [[5.662, 0.0, 0.0], [0.0, 5.662, 0.0], [0.0, 0.0, 8.321366]], "positions": [[1.27395, 1.55705, -0.208045], [4.10495, 1.27395, 0.208045], [1.55705, 4.38805, -0.208045], [4.38805, 4.10495, 0.208045], [0.283085, 0.0, 2.080342], [2.547915, 2.831, 2.080342], [1.27395, 1.55705, 4.368728], [4.10495, 1.27395, 3.952638], [1.55705, 4.38805, 4.368728], [4.38805, 4.10495, 3.952638], [-0.283085, 0.0, 6.241025], [3.114085, 2.831, 6.241025], [0.0, 0.0, 0.0], [2.831, 2.831, 0.0], [0.0, 0.0, 4.160683], [2.831, 2.831, 4.160683], [2.831, 0.0, 2.080342], [0.0, 2.831, 2.080342], [2.831, 0.0, 6.241025], [0.0, 2.831, 6.241025]]}, "structure_after_relaxing_A": {"symbols": ["O", "O", "O", "O", "O", "O", "O", "O", "O", "O", "O", "O", "Sc", "Sc", "Sc", "Y", "La", "La", "La", "La"], "cell": [[5.662, 0.0, 0.0], [0.0, 5.662, 0.0], [-0.056503, -0.010986, 8.406346]], "positions": [[1.11684, 1.647671, 7.967583], [4.004243, 1.165002, 0.442], [1.601253, 4.486012, 7.964346], [4.488657, 4.003343, 0.438763], [0.570337, 0.177051, 2.084727], [2.246268, 3.007364, 2.023437], [1.014951, 1.681211, 4.723311], [3.976204, 1.066766, 3.656455], [1.629292, 4.584248, 4.749891], [4.590545, 3.969804, 3.683035], [5.03516, -0.188037, 6.321619], [3.359229, 2.643651, 6.382909], [-0.0, 0.0, -0.0], [2.831, 2.831, -0.0], [-0.028252, -0.005493, 4.203173], [2.802748, 2.825507, 4.203173], [2.900053, -0.223959, 2.029646], [-0.082046, 2.587942, 2.049677], [2.705444, 0.212973, 6.3767], [0.025542, 3.063073, 6.356669]]}}], "superlattice": {"thicknesses_A": {"La₀.₅Y₀.₅Al₀.₂₅Sc₀.₇₅O₃": 21.4, "LaSc₀.₇₅Y₀.₂₅O₃": 27.3}, "atoms_held": [1, 3, 6, 8, 11, 14, 17, 20, 23, 26, 29, 31, 34, 36, 39, 42, 45, 48, 51, 53, 56, 59, 63, 66, 70, 73, 76, 79, 82, 85, 89, 92, 95, 98, 102, 105, 108, 111, 115, 118], "structure_before_relaxing_A": {"symbols": ["O", "O", "O", "O", "O", "O", "O", "O", "O", "O", "O", "O", "O", "O", "O", "O", "O", "O", "O", "O", "O", "O", "O", "O", "O", "O", "O", "O", "O", "O", "O", "O", "O", "Al", "Al", "Al", "Sc", "Sc", "Sc", "Sc", "Sc", "Sc", "Sc", "Sc", "La", "La", "La", "Y", "Y", "Y", "La", "La", "Y", "Y", "Y", "O", "O", "O", "O", "O", "O", "O", "O", "O", "O", "O", "O", "O", "O", "O", "O", "O", "O", "O", "O", "O", "O", "O", "O", "O", "O", "O", "O", "O", "O", "O", "O", "O", "O", "O", "O", "O", "O", "O", "Sc", "Sc", "Sc", "Sc", "Sc", "Sc", "Sc", "Sc", "Sc", "Sc", "Y", "Y", "Y", "La", "La", "La", "La", "La", "La", "La", "La", "La", "La", "La", "La", "La"], "cell": [[5.662, 0.0, 0.0], [0.0, 5.662, 0.0], [-0.06679, -0.268066, 48.760909]], "positions": [[1.017691, 1.380613, 48.347438], [1.12697, 1.564184, 7.382996], [1.169459, 1.479689, 15.179463], [4.145428, 1.055548, 8.166599], [4.187917, 0.971053, 15.963066], [1.492271, 4.253891, 48.390777], [1.60155, 4.437462, 7.426335], [1.644039, 4.352967, 15.222802], [4.620008, 3.928826, 8.209938], [4.662497, 3.844331, 16.006405], [0.505878, 0.244845, 1.840876], [0.548367, 0.16035, 9.637343], [0.590856, 0.075855, 17.43381], [2.168356, 2.936621, 1.939123], [2.210845, 2.852126, 9.73559], [2.253334, 2.767631, 17.532057], [1.111761, 1.701207, 4.389983], [1.15425, 1.616712, 12.18645], [1.196739, 1.532217, 19.982917], [3.965711, 1.066529, 3.517717], [4.0082, 0.982034, 11.314184], [4.050689, 0.897539, 19.110651], [1.738779, 4.510976, 4.278749], [1.781268, 4.426481, 12.075216], [1.823757, 4.341986, 19.871683], [4.592728, 3.876298, 3.406484], [4.635217, 3.791803, 11.202951], [4.677706, 3.707308, 18.999418], [5.198612, 5.33266, 5.955591], [5.241101, 5.248165, 13.752058], [3.536133, 2.640884, 5.857344], [3.578622, 2.556389, 13.653811], [3.621111, 2.471894, 21.450278], [-0.0, 0.0, 0.0], [0.042489, 5.577505, 7.796467], [0.084978, 5.49301, 15.592934], [2.873489, 2.746505, 7.796467], [2.915978, 2.66201, 15.592934], [0.021245, 5.619752, 3.898233], [0.063734, 5.535257, 11.6947], [0.106223, 5.450762, 19.491167], [2.852245, 2.788752, 3.898233], [2.894734, 2.704257, 11.6947], [2.937223, 2.619762, 19.491167], [2.882805, 5.402242, 1.919275], [2.925294, 5.317747, 9.715742], [2.967783, 5.233252, 17.512209], [5.617968, 2.507335, 1.866635], [-0.001543, 2.42284, 9.663102], [0.040946, 2.338345, 17.459569], [2.821684, 0.175262, 5.877192], [2.864173, 0.090767, 13.673659], [0.086522, 3.070169, 5.929832], [0.129011, 2.985674, 13.726299], [0.1715, 2.901179, 21.522766], [1.276062, 1.423549, 23.103108], [1.219559, 1.412563, 31.509454], [1.163056, 1.401577, 39.9158], [4.106962, 0.929894, 23.983871], [4.050459, 0.918908, 32.390217], [3.993956, 0.907922, 40.796563], [4.004243, 1.165002, 0.442], [1.760475, 4.26189, 23.099871], [1.703972, 4.250904, 31.506217], [1.647469, 4.239918, 39.912563], [4.591376, 3.768235, 23.980634], [4.534873, 3.757249, 32.38698], [4.47837, 3.746263, 40.793326], [4.488657, 4.003343, 0.438763], [0.673056, -0.058057, 25.626598], [0.616553, -0.069043, 34.032944], [0.56005, -0.080029, 42.43929], [2.348987, 2.772256, 25.565308], [2.292484, 2.76127, 33.971654], [2.235981, 2.750284, 42.378], [1.11767, 1.446103, 28.265182], [1.061167, 1.435117, 36.671528], [1.004664, 1.424131, 45.077874], [4.078923, 0.831658, 27.198326], [4.02242, 0.820672, 35.604672], [3.965917, 0.809686, 44.011018], [1.732011, 4.34914, 28.291762], [1.675508, 4.338154, 36.698108], [1.619005, 4.327168, 45.104454], [4.693264, 3.734696, 27.224906], [4.636761, 3.72371, 35.631252], [4.580258, 3.712724, 44.037598], [5.194382, 5.249841, 21.457144], [5.137879, 5.238855, 29.86349], [5.081376, 5.227869, 38.269836], [5.024873, 5.216883, 46.676182], [3.461948, 2.408543, 29.92478], [3.405445, 2.397557, 38.331126], [3.348942, 2.386571, 46.737472], [0.102719, 5.426892, 23.541871], [0.046216, 5.415906, 31.948217], [-0.010287, 5.40492, 40.354563], [2.933719, 2.595892, 23.541871], [2.877216, 2.584906, 31.948217], [2.820713, 2.57392, 40.354563], [2.831, 2.831, 0.0], [0.074467, 5.421399, 27.745044], [0.017964, 5.410413, 36.15139], [-0.038539, 5.399427, 44.557736], [2.905467, 2.590399, 27.745044], [2.848964, 2.579413, 36.15139], [2.792461, 2.568427, 44.557736], [3.002772, 5.202933, 25.571517], [2.946269, 5.191947, 33.977863], [2.889766, 5.180961, 42.384209], [0.020673, 2.352834, 25.591548], [-0.03583, 2.341848, 33.997894], [5.569667, 2.330862, 42.40424], [2.864666, -0.011149, 21.512225], [2.808163, -0.022135, 29.918571], [2.75166, -0.033121, 38.324917], [2.695157, -0.044107, 46.731263], [0.128261, 2.827965, 29.89854], [0.071758, 2.816979, 38.304886], [0.015255, 2.805993, 46.711232]]}, "structure_after_relaxing_A": {"symbols": ["O", "O", "O", "O", "O", "O", "O", "O", "O", "O", "O", "O", "O", "O", "O", "O", "O", "O", "O", "O", "O", "O", "O", "O", "O", "O", "O", "O", "O", "O", "O", "O", "O", "Al", "Al", "Al", "Sc", "Sc", "Sc", "Sc", "Sc", "Sc", "Sc", "Sc", "La", "La", "La", "Y", "Y", "Y", "La", "La", "Y", "Y", "Y", "O", "O", "O", "O", "O", "O", "O", "O", "O", "O", "O", "O", "O", "O", "O", "O", "O", "O", "O", "O", "O", "O", "O", "O", "O", "O", "O", "O", "O", "O", "O", "O", "O", "O", "O", "O", "O", "O", "O", "Sc", "Sc", "Sc", "Sc", "Sc", "Sc", "Sc", "Sc", "Sc", "Sc", "Y", "Y", "Y", "La", "La", "La", "La", "La", "La", "La", "La", "La", "La", "La", "La", "La"], "cell": [[5.662, 0.0, 0.0], [0.0, 5.662, 0.0], [-0.06679, -0.268066, 48.760909]], "positions": [[1.126096, 1.277994, 48.342605], [1.12697, 1.564184, 7.382996], [1.166533, 1.482452, 15.187226], [4.145428, 1.055548, 8.166599], [4.184988, 0.964098, 15.966493], [1.51366, 4.241819, 48.359514], [1.60155, 4.437462, 7.426335], [1.645834, 4.351184, 15.226032], [4.620008, 3.928826, 8.209938], [4.665149, 3.839965, 16.005108], [0.517413, 0.230536, 1.831233], [0.548367, 0.16035, 9.637343], [0.595341, 0.067316, 17.435271], [2.17524, 2.932451, 1.909127], [2.210845, 2.852126, 9.73559], [2.262903, 2.768257, 17.552443], [1.10593, 1.707834, 4.371751], [1.15425, 1.616712, 12.18645], [1.225182, 1.500689, 20.00548], [3.969708, 1.070332, 3.484403], [4.0082, 0.982034, 11.314184], [4.061305, 0.897352, 19.110392], [1.743554, 4.512847, 4.26345], [1.781268, 4.426481, 12.075216], [1.807845, 4.308997, 19.929729], [4.592014, 3.875973, 3.381613], [4.635217, 3.791803, 11.202951], [4.68992, 3.685785, 18.993037], [5.19837, 5.330323, 5.946793], [5.241101, 5.248165, 13.752058], [3.533646, 2.637906, 5.846565], [3.578622, 2.556389, 13.653811], [3.656738, 2.447469, 21.519657], [0.023881, -0.005303, -0.041369], [0.042489, 5.577505, 7.796467], [0.084823, 5.486475, 15.595248], [2.873489, 2.746505, 7.796467], [2.917272, 2.66061, 15.601773], [0.024803, 5.615026, 3.87697], [0.063734, 5.535257, 11.6947], [0.100509, 5.440542, 19.493639], [2.852925, 2.792349, 3.876989], [2.894734, 2.704257, 11.6947], [2.965539, 2.61816, 19.530135], [2.890768, 5.415586, 1.866966], [2.925294, 5.317747, 9.715742], [2.969052, 5.231593, 17.523927], [5.622202, 2.50353, 1.865631], [-0.001543, 2.42284, 9.663102], [0.047941, 2.332551, 17.449966], [2.820954, 0.174482, 5.86449], [2.864173, 0.090767, 13.673659], [0.086382, 3.067542, 5.925601], [0.129011, 2.985674, 13.726299], [0.2078, 2.903297, 21.481046], [1.203902, 1.495517, 23.002153], [1.219559, 1.412563, 31.509454], [1.162867, 1.400627, 39.919756], [4.05535, 0.915313, 23.946778], [4.050459, 0.918908, 32.390217], [3.993509, 0.911943, 40.818605], [4.179844, 1.178949, 0.335939], [1.71966, 4.247884, 23.042046], [1.703972, 4.250904, 31.506217], [1.645425, 4.241585, 39.919404], [4.563041, 3.790987, 24.000299], [4.534873, 3.757249, 32.38698], [4.474793, 3.749354, 40.816125], [4.575514, 4.042513, 0.367908], [0.677511, -0.035456, 25.596526], [0.616553, -0.069043, 34.032944], [0.552057, -0.074266, 42.465613], [2.338579, 2.773015, 25.541812], [2.292484, 2.76127, 33.971654], [2.229754, 2.750286, 42.389589], [1.129502, 1.442105, 28.274289], [1.061167, 1.435117, 36.671528], [0.976662, 1.44136, 45.096468], [4.089713, 0.843472, 27.185461], [4.02242, 0.820672, 35.604672], [3.948306, 0.794606, 44.064335], [1.734656, 4.353082, 28.27753], [1.675508, 4.338154, 36.698108], [1.628076, 4.343777, 45.11655], [4.692566, 3.74489, 27.207868], [4.636761, 3.72371, 35.631252], [4.573519, 3.715843, 44.0849], [5.206562, 5.124769, 21.496269], [5.138935, 5.240418, 29.856788], [5.081376, 5.227869, 38.269836], [5.083464, 5.238532, 46.804512], [3.462092, 2.4122, 29.917636], [3.405445, 2.397557, 38.331126], [3.307826, 2.413798, 46.737932], [0.096009, 5.438162, 23.518908], [0.046216, 5.415906, 31.948217], [-0.011251, 5.406984, 40.369716], [2.921106, 2.616375, 23.504679], [2.877216, 2.584906, 31.948217], [2.818206, 2.575712, 40.362951], [2.853743, 2.805836, -0.032508], [0.078656, 5.428798, 27.734229], [0.017964, 5.410413, 36.15139], [-0.037865, 5.402006, 44.606818], [2.903983, 2.592491, 27.73068], [2.848964, 2.579413, 36.15139], [2.771645, 2.564987, 44.56817], [3.010885, 5.202097, 25.571626], [2.946269, 5.191947, 33.977863], [2.88678, 5.183693, 42.408375], [0.010347, 2.36759, 25.556949], [-0.03583, 2.341848, 33.997894], [5.559506, 2.333642, 42.435747], [2.888453, 0.029091, 21.524077], [2.806279, -0.020108, 29.914138], [2.75166, -0.033121, 38.324917], [2.705508, -0.070155, 46.752901], [0.128253, 2.828851, 29.894876], [0.071758, 2.816979, 38.304886], [-0.000576, 2.79332, 46.78714]]}}, "run_times": ["r²SCAN relaxation of a strained layer in the DFT code, 4 runs (20 atoms): 50 to 72 s each on 16 vCPUs (AMD EPYC, Intel Xeon).", "r²SCAN bands and permittivity of a strained layer in the DFT code, 2 runs (20 atoms): 82 to 120 s each on 16 vCPUs (AMD EPYC).", "r²SCAN, HSE06, dielectric-dependent hybrid and spin–orbit levels of a strained layer in the DFT code, 2 runs (20 atoms): 186 to 315 s each on 16 vCPUs (AMD EPYC, Intel Xeon).", "r²SCAN relaxation of the superlattice (120 atoms): 171 s on 16 vCPUs (AMD EPYC)."]}